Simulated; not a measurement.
{"formula": "AgTaS3", "space_group": "Cmcm", "property": "point defect", "of": {"defect": "Ti on Ta's site"}, "method": {"name": "HSE06 supercell at one k-point, with the atoms held where r²SCAN left them after a search in PBEsol, and corrected for its size", "program": "VASP 6.6.1, with our DFT code for the band gap and the permittivities, and pydefect 0.10.1 for the correction", "known_error": "Only two deep acceptors' levels were checked, which were 0.06 and 0.13 eV deeper than measured; those tests had no host whose gap r²SCAN closes."}, "notes": ["Charges from +1 to −1 were calculated, in a supercell of 50 atoms whose images lie 10.3 Å apart. There, at one mean-value k-point, away from Γ, VASP relaxed nine defect structures with PBEsol, and then, with r²SCAN, the best at each charge that the defect held. A relaxation stops, often at its first step in the second functional, once it is predicted to gain under 4 meV more in the first or 8 meV in the second, and that gain is counted. One that runs out of steps may have up to 50 meV left. The size correction (after Kumagai and Oba) uses a static permittivity of 12 to 20 by axis, from our DFT code's perturbation theory with r²SCAN. That functional gives this crystal next to no gap, so the permittivity is a rough one, from a coarse k-mesh that avoids the points of high symmetry, and with the response to a field in HSE06.", "Where Ti has a partly filled d or f shell, its levels are less sure, since its structures and spins come from semilocal functionals, and a hybrid too can misplace such a shell.", "A shallow level's depth isn't the hybrid's own, since the model takes its mass and permittivity from the study in r²SCAN.", "The values leave out spin–orbit coupling.", "The remaining notes are on the crystal's structure and ground state.", "A real form can lie above another if it is made at high pressure or temperature. DFT can also misrank two forms, as r²SCAN puts rutile above anatase, and hcp Co above bcc.", "r²SCAN puts Cu's and Ag's filled d levels too high, so such a compound's gap is typically 0.6 to 1.1 eV too narrow, and can close."], "caution": "Some of these results are doubtful; see the notes after them.", "structure": {"cell": {"a": 3.387, "b": 14.139, "c": 7.781}, "sites": [["Ag", "4a", 0, 0, 0], ["Ta", "4c", 0, 0.2627, 0.25], ["S", "4c", 0, 0.8962, 0.25], ["S", "8f", 0, 0.3266, 0.5707]], "relaxed_in": "r²SCAN", "starting_structure": "a measured one from the Crystallography Open Database"}, "values": {"host_band_gap_eV": 0.39, "stable_charges": [0, -1], "transition_levels": [{"charges": "0/-1", "above_valence_band_eV": 0.02, "below_conduction_band_eV": 0.36, "kind": "shallow acceptor"}]}, "ground_state": {"method": "r²SCAN", "program": "our DFT code", "energy_above_hull_meV_per_atom": 11, "magnetic_order": "none"}, "notes_on_the_results": {"notes": ["VASP then ran HSE06 on three of the defect's structures and on the perfect cell, with the atoms held. Those are the states that were stable in r²SCAN or might become so, with any other spin that lay lowest in PBEsol but that neither of the two could hold, and the hybrid hasn't tested any other charge. The valence-band top is the perfect cell's highest level, moved by r²SCAN's step from its k-point to the true top, and the gap of 0.4 eV is HSE06's by our DFT code.", "As the Fermi level rises through the gap, the defect's charge goes from 0 to −1. (0/−1) is shallow: no deeper state of its hole was found, and a hydrogen-like model with a calculated band mass of 0.42 free-electron masses binds it by roughly 0.024 eV. No positive state was found to be stable in the gap (though the crossing (+1/−1) lies only 0.08 eV inside the valence band).", "Counting from the valence-band top, the study from r²SCAN's energies, in the same gap, has (0/−1) shallow, about 0.024 eV from the valence-band top by a hydrogen-like model.", "At a charge of −1, it has 8 S at 2.52 to 2.65 Å, where Ta had 8 S at 2.53 to 2.65 Å.", "In HSE06 some of the charge is in a band at a charge of 0, so that state is left out.", "These further numbers aren't settled. A state at a charge of 0 isn't counted, since some of the charge is in a band. If it is counted, then by HSE06's own states, at +1, 0 and −1, (0/−1) lies 0.18 eV inside the valence band. The energy of so spread a hole depends on the cell. At its one k-point, the perfect crystal's highest filled level lies 0.58 eV below the valence-band top, and the hole gains up to 0.14 eV by exchange with itself.", "With so narrow a gap in r²SCAN the bands are far from parabolic, so the band mass is rough, and so is a shallow level's depth. Only the nearest neighbours are listed, so longer bonds may be left out.", "In r²SCAN the crystal's bands meet or nearly do, so its step to the valence-band top is rough.", "The remaining notes are on the crystal's structure and ground state.", "The crystal lies 11 meV per atom above another structure of this formula, one from our own calculations in space group P-1."]}, "run_times": {"this_property": ["Our DFT code, r²SCAN single point (10 atoms, 60 k-points): 10 s on 4 vCPUs (Intel Xeon).", "Our DFT code, HSE06 single point with band energies, 2 runs (10 atoms, 80 k-points): 31 s (bands at 1 k-point) and 58 s (bands at 6 k-points) on 16 vCPUs (AMD EPYC).", "Our DFT code, HSE06 single point (10 atoms, 80 k-points): 23 s on 16 vCPUs (AMD EPYC).", "Our DFT code, r²SCAN single point with band energies (10 atoms, 108 k-points, bands at 4 k-points): 14 s on 4 vCPUs (Intel Xeon).", "Our DFT code, r²SCAN DFPT permittivity and Born charges with their ground state, stopped by an error (10 atoms, 60 k-points): 3.4 min on 16 vCPUs (Intel Xeon).", "Our DFT code, HSE06 DFPT permittivity and Born charges with their ground state (10 atoms, 60 k-points): 7.6 min on 32 vCPUs (AMD EPYC).", "Our DFT code, r²SCAN DFPT Γ-point phonons with their ground state (10 atoms, 60 k-points): 8.9 min on 16 vCPUs (Intel Xeon).", "pydefect, finite-size charge corrections, 10 runs: 2 s each on 4 vCPUs, summing to 20 s.", "Its runs, timed or not, include those on the perfect crystal, and the semilocal search for the defect's structures."]}}